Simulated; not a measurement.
{"formula": "Sc5MgZn6", "space_group": "Immm", "property": "phonon-limited electrical resistivity", "method": {"name": "Harmonic phonons and their coupling to the electrons by linear response in r²SCAN, without spin–orbit coupling, and then the Boltzmann equation, whose result our own script scales to the converged plasma energy", "program": "dft", "known_error": "In our tests it gave 0.35 to 1.6 times the measured resistivities of 37 compounds, and typically 0.85 times."}, "notes": ["Mg and Zn are ordered here on sites with like surroundings, over which a real sample may mix them at random. The resistivity is the ordered model's. Scattering by disorder is left out, and can far outweigh the phonons', so the disordered alloy's may be many times higher.", "The mesh of phonons stands for a supercell 14 Å wide. The electrons' smearing of 0.4 eV, with which the phonons were calculated, can hide a weak charge-density wave. For the sums over the Fermi surface, the phonons and their coupling were interpolated onto a much denser mesh.", "The resistivity that is given without an axis is the inverse of the conductivity's mean over directions, the mean free path is a mean too, and the plasma energy a root mean square.", "Spin fluctuations are left out, and if they are strong here they would add to the resistivity.", "In our tests on 20 superconductors, λ in r²SCAN was typically 1.5 times the value inferred from experiment."], "caution": "Some of these results are doubtful; see the notes after them.", "structure": {"cell": {"a": 4.666, "b": 6.668, "c": 14.056}, "sites": [["Sc", "2a", 0, 0, 0], ["Sc", "4i", 0, 0, 0.3354], ["Sc", "4j", 0.5, 0, 0.1683], ["Mg", "2d", 0.5, 0, 0.5], ["Zn", "4h", 0, 0.2461, 0.5], ["Zn", "8l", 0, 0.2534, 0.1657]], "relaxed_in": "r²SCAN", "starting_structure": "a calculated one from the Alexandria database"}, "values": {"resistivity_300K_microohm_cm": 33, "resistivity_by_axis_300K_microohm_cm": {"a": 30, "b": 45, "c": 29}, "resistivity_rise_300K_percent_per_K": 0.36, "resistivity_77K_microohm_cm": 5.5, "resistivity_of_8nm_wire_along_best_of_three_axes_300K_microohm_cm": 45, "current_weighted_mean_free_path_300K_nm": 5.2, "drude_lifetime_300K_fs": 12, "electronic_thermal_conductivity_by_wiedemann_franz_300K_W_per_m_K": 22, "plasma_energy_eV": 3.5, "plasma_energy_by_axis_eV": {"a": 3.7, "b": 2.8, "c": 3.8}, "root_mean_square_fermi_speed_1e6_m_per_s": 0.38, "states_of_both_spins_at_fermi_level_per_eV_per_atom": 0.59, "electron_phonon_coupling_lambda": 0.33, "transport_electron_phonon_coupling": 0.36, "phonon_energy_below_which_half_of_the_transport_coupling_lies_meV": 14, "phonon_energy_below_which_half_of_the_resistivity_at_77K_lies_meV": 10}, "ground_state": {"method": "r²SCAN", "program": "dft", "energy_above_hull_meV_per_atom": 12, "magnetic_order": "none"}, "notes_on_the_results": {"notes": ["In μΩ cm, the resistivity is 1207 times the transport coupling, λ_tr, over the square of the plasma energy in eV, times 0.96 for how fully 300 K excites the phonons, and times 0.96 for the rest: the current favours the states that scatter least, and the bands change within kT of the Fermi level. The rise with temperature and the value at 77 K are by Ziman's formula, which at 77 K lay 10 to 80% above the full Boltzmann equation in our tests.", "The wire is a square one along c, the best of three directions at right angles, whose walls scatter every electron diffusely. Wires in other directions may differ: in our two tests on cubic metals, they gave up to 7% more in NiAl, and about twice as much in ReO₃.", "The mean free path isn't scaled to the converged plasma energy, and its convergence with the mesh for the Fermi surface wasn't checked. With an eighth of the points on the mesh for the Fermi surface, the resistivity comes out 4% lower, and changes by up to 5% along single directions, and the wire's differs by 1%. The full mesh's density of states is within 3% of the converged one. The phonons' own mesh wasn't refined. The phonons were calculated directly at none of the wavevectors that would double the primitive cell, so an instability there could be missed."]}, "run_times": {"this_property": ["r²SCAN single point (12 atoms, 48 k-points): 15 s on 4 vCPUs (Intel Xeon).", "r²SCAN single point (12 atoms, 432 k-points): 11 s on 16 vCPUs (Intel Xeon).", "r²SCAN relaxation (12 atoms, 200 k-points, 2 steps): 8 s on 16 vCPUs (Intel Xeon).", "r²SCAN DFPT electron–phonon coupling with its ground state, Boltzmann resistivity and Eliashberg equations (12 atoms, 72 k-points, 9-point q-mesh, 1,944-point fine k- and q-mesh): 2.3 h on 60 vCPUs (Intel Xeon).", "Together these used 138 vCPU-hours."]}}